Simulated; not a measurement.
{"formula": "Sc4NiGe8", "space_group": "Pmm2", "property": "plasma frequency and Fermi velocity", "method": {"name": "r²SCAN", "program": "The DFT code and BoltzTraP2 26.3.1", "known_error": "In our tests on 28 metals, its plasma frequencies missed the measured ones by 13% in the median and were mostly too high, most of all in the magnets Fe and FeSn, at 1.7 and 2.6 times the measured."}, "notes": ["BoltzTraP2 interpolated the bands from 1056 irreducible k-points. The sums over the Fermi surface are at 300 K, without spin–orbit coupling. The plasma frequency is Drude's, unscreened. All electrons are taken to have one mean free path λ, which isn't calculated. Correlations that make electrons heavier are left out."], "values": {"plasma_frequency_eV": 4.09, "rms_fermi_velocity_1e5_m_per_s": 6.46, "resistivity_times_mean_free_path_1e-16_ohm_m2": 20.1, "lowest_plasma_frequency_eV": 2.01, "highest_plasma_frequency_eV": 5.14, "resistivity_times_mean_free_path_along_best_axis_1e-16_ohm_m2": 13.2, "resistivity_times_mean_free_path_along_worst_axis_1e-16_ohm_m2": 61.2}, "structure": {"cell": {"a": 3.837, "b": 3.895, "c": 15.458}, "sites": [["Sc", "1a", 0, 0, 0], ["Sc", "1b", 0, 0.5, 0.4901], ["Sc", "1c", 0.5, 0, 0.2047], ["Sc", "1d", 0.5, 0.5, 0.7025], ["Ni", "1a", 0, 0, 0.7823], ["Ge", "1a", 0, 0, 0.3491], ["Ge", "1a", 0, 0, 0.6368], ["Ge", "1b", 0, 0.5, 0.1607], ["Ge", "1b", 0, 0.5, 0.8635], ["Ge", "1c", 0.5, 0, 0.5327], ["Ge", "1c", 0.5, 0, 0.8649], ["Ge", "1d", 0.5, 0.5, 0.0533], ["Ge", "1d", 0.5, 0.5, 0.3448]], "relaxed_in": "r²SCAN", "starting_structure": "a calculated one from the Alexandria database"}, "ground_state": {"method": "r²SCAN", "program": "dft", "energy_above_hull_meV_per_atom": 36, "magnetic_order": "none"}, "notes_on_the_results": {"notes": ["The plasma frequency is 5.14 eV along a, 4.45 along b and 2.01 along c, with a root mean square of 4.09. On their own k-mesh, these sums have 0.27 states per eV and atom at the Fermi level.", "The resistivity times λ is 13.2 × 10⁻¹⁶ Ω m² along a, 17.6 along b and 61.2 along c, with a harmonic mean of 20.1."]}, "run_times": {"this_property": ["r²SCAN single point with band energies, 7 runs (13 atoms, 196 k-points): from 16 s (bands at 74 k-points) to 65 s (bands at 1,056 k-points) on 16 vCPUs (AMD EPYC), summing to 4.6 min.", "BoltzTraP2, band interpolation and Boltzmann transport, 4 runs (13 atoms, 6 bands): from 3 s (74 irreducible k-points) to 6 s (1,056 irreducible k-points) on 4 vCPUs (AMD EPYC), summing to 17 s.", "Together these used 75 vCPU-minutes."]}}